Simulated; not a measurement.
{"material": "amorphous Zn₈₀Ge₂₀ oxide", "nominal_atomic_percent": {"Ge": 9.09, "O": 54.55, "Zn": 36.36}, "how_its_cells_were_made": "The learned potential PET-MAD-S 1.6 cooled 6 melts of about 99 atoms (starting temperature 2900 to 3500 K) at 64 to 76 K/ps, with its pressure corrected to DFT's, to 45% of their starting temperature, and then to 300 K in a few ps. VASP, in r²SCAN+rVV10 without spin, then relaxed each glass's atoms and volume at 0 K. Springs kept the hot anions from pairing. So fast a quench leaves more disorder than a real glass has, and the composition may really crystallise or unmix.", "cell": "Number 4 of 6. One cell's values scatter about the glass's.", "atoms_in_the_cell": {"Ge": 9, "O": 54, "Zn": 36}, "structure": {"method": "A learned potential's quench, last relaxed in r²SCAN+rVV10 by our DFT code.", "cubic_cell_side_angstrom": 10.731, "positions_angstrom": {"Ge": [[6.3, 6.34, 5.56], [9.47, 9.68, 9.69], [0.97, 0.67, 3.23], [6.49, 0.75, 3.01], [9.23, 7.5, 1.47], [1.0, 5.87, 7.1], [1.98, 5.03, 1.55], [4.62, 0.07, 0.48], [10.19, 1.63, 6.05]], "O": [[9.01, 0.62, 6.85], [3.98, 6.08, 9.88], [1.88, 3.89, 0.25], [3.59, 4.6, 2.27], [4.94, 7.24, 1.52], [6.45, 4.15, 0.83], [2.64, 6.44, 6.7], [3.83, 9.69, 4.8], [6.59, 7.04, 10.07], [10.32, 1.1, 2.28], [7.46, 1.62, 1.81], [5.83, 5.73, 7.2], [0.01, 5.61, 5.69], [3.74, 3.62, 8.11], [6.55, 3.05, 6.13], [6.07, 10.0, 10.52], [1.0, 4.57, 2.92], [4.72, 8.44, 7.59], [3.96, 0.28, 9.43], [4.99, 5.59, 4.71], [6.57, 2.37, 8.81], [8.83, 0.39, 10.36], [0.33, 2.5, 7.29], [0.77, 0.82, 5.06], [9.12, 6.13, 0.38], [8.67, 4.24, 2.96], [1.77, 9.1, 6.47], [6.48, 8.03, 5.19], [2.29, 1.77, 2.87], [5.34, 10.4, 2.24], [9.37, 2.62, 4.87], [0.16, 9.92, 8.72], [8.42, 8.62, 8.75], [1.33, 1.12, 10.55], [9.18, 8.37, 5.87], [9.24, 3.14, 10.44], [8.63, 5.13, 8.1], [10.14, 8.57, 0.3], [3.31, 9.68, 0.94], [1.46, 9.76, 3.08], [2.83, 7.44, 3.43], [10.17, 7.14, 2.91], [4.44, 1.84, 0.75], [3.72, 1.28, 6.72], [7.39, 10.63, 4.22], [0.09, 7.11, 8.01], [6.44, 10.47, 7.12], [7.85, 8.29, 2.16], [2.26, 8.37, 9.61], [5.58, 2.17, 3.65], [7.87, 5.66, 5.22], [1.63, 6.67, 0.94], [3.11, 3.56, 5.46], [1.1, 4.71, 8.4]], "Zn": [[2.51, 2.1, 0.88], [10.13, 5.28, 3.78], [4.58, 1.93, 8.58], [2.43, 3.51, 3.76], [1.17, 7.9, 2.61], [2.83, 4.62, 9.45], [8.36, 4.41, 1.02], [4.36, 6.3, 3.07], [5.35, 9.5, 5.86], [0.66, 7.34, 9.93], [9.02, 2.31, 2.91], [3.42, 7.69, 0.32], [10.31, 1.56, 0.25], [6.94, 4.1, 7.84], [4.76, 2.35, 5.42], [4.01, 4.94, 6.52], [5.29, 3.16, 1.95], [8.29, 6.64, 9.32], [10.1, 3.81, 8.8], [10.69, 8.93, 7.03], [6.37, 8.41, 0.86], [7.25, 1.49, 7.07], [2.86, 8.23, 7.84], [2.26, 2.71, 7.08], [1.97, 10.27, 9.82], [3.57, 9.49, 2.9], [5.47, 9.88, 8.69], [7.72, 3.75, 4.74], [2.66, 7.99, 5.18], [9.11, 6.44, 6.52], [5.52, 5.69, 0.35], [2.58, 0.03, 5.88], [7.51, 1.92, 10.48], [8.09, 9.51, 6.96], [8.02, 8.77, 4.14], [5.28, 6.94, 8.66]]}}, "density": {"method": "The volume that VASP's r²SCAN+rVV10 gave after the learned potential's quench.", "known_error": "It was 4% from the measured density (root mean square) in 45 oxide glasses and dense films.", "g_per_cm3": 5.2}, "thermal_conductivity": {"method": "Calculated by the harmonic theory of Allen and Feldman, in r²SCAN+rVV10 without spin, by our plane-wave PAW DFT code. That relaxed the cell's atoms again at its volume, to 0.003 eV/Å, and found its force constants by perturbation theory, at 500 eV and Γ. They were interpolated to 4×4×4 wavevectors, with the long-ranged forces of the Born charges. A mode's diffusivity sums its couplings to the others by the heat flux, and we gave that sum's delta function a Gaussian's standard deviation of 0.95 meV, which is four spacings of the lower half of the modes. The modes have Bose–Einstein statistics, and the structure is frozen at every temperature. Anharmonicity, the long free paths of sound waves, any electrons' heat and a film's interfaces are left out.", "known_error": "It usually reads low, and it failed its check on films. For about 55 bulk oxide glasses at room temperature, it gave a median 0.8 of the measured value, and 0.65 to 1.1 for eight in ten. About a quarter of those were measured as diffusivities, which we multiplied by our own heat capacities. For 19 oxide and nitride films the median was 0.8 too, but that range was 0.5 to 1.6, and it predicted the changes between one laboratory's films no better than assuming none. In–Zn and In–Ga–Zn oxides read 0.45 to 0.75, and no oxide of Hf or Zr could be checked. Other temperatures are nearly unchecked, and the cold values can be much lower still, as Si₃N₄'s was at 100 K.", "at_300_k_w_per_m_k": 0.701, "along_x_y_and_z_at_300_k_w_per_m_k": [0.683, 0.71, 0.711], "by_temperature_w_per_m_k": {"100 K": 0.447, "150 K": 0.557, "200 K": 0.625, "250 K": 0.671, "300 K": 0.701, "400 K": 0.738, "500 K": 0.758, "600 K": 0.77}}, "dielectric_response": {"method": "Perturbation theory in r²SCAN+rVV10 by our DFT code, on a shifted 2×2×2 mesh, with the ions' part from the harmonic modes at Γ. One soft mode can dominate that part in a cell.", "known_error": "These weren't themselves checked against measurements. In 356 oxide cells both constants were a median 2% above those of a method in VASP, whose static constant erred by about 25% against measured oxides. That one was 1.6 to 1.8 times too high for five of nine films with much La or Zr, and only 0.4 to 0.6 of the four highest measured constants, those of Nb₂O₅, SrTa₂O₆, LaLuO₃ and a bismuth borate.", "electronic_dielectric_constant": 3.86, "static_dielectric_constant": 11.8, "mean_born_charges_e": {"Ge": 3.21, "O": -1.94, "Zn": 2.11}}, "run_times": ["r²SCAN+rVV10 relaxation, perturbation theory with a field and Allen–Feldman sums in our DFT code (99 atoms): 643 s on 16 vCPUs (AMD EPYC)."]}